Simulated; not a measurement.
{"formula": "Rb2MnF6", "space_group": "P6_3mc", "property": "electric field gradients and quadrupole couplings", "method": {"name": "r²SCAN+U (U = 1.7 eV on Mn)", "program": "dft", "known_error": "In our tests on 74 crystals, none a known magnet or with a U, 83 quadrupole couplings lay typically 10% from the measured ones, but small ones can be far off, and in four salts with nearly degenerate d orbitals Fe's Mössbauer splittings were mostly 1.6 to 3 times too large."}, "notes": ["The gradients are for atoms at rest. Vzz is the tensor's principal value of largest size. A coupling is the size of eQVzz/h, for the isotope's tabulated quadrupole moment Q (Stone, IAEA, INDC(NDS)-0833, 2021). A site's number counts its element's sites in the structure's order.", "The gradients are those of the magnetic state, whose order, uneven filling of the orbitals or slight distortion can give a site a gradient or an asymmetry that the structure's symmetry forbids. Where it makes a site's atoms differ, the largest is given. An NQR line leaves out the hyperfine field of that order, which would split it.", "The remaining notes are on the crystal's structure and ground state.", "In our tests on five chlorides and bromides, the gap in r²SCAN with a U was up to 1.5 eV too narrow. We have tested no fluoride, whose gap may be several eV too narrow.", "r²SCAN+U can choose the wrong magnetic order, or give one to a crystal that really has none."], "caution": "The crystal's structure or ground state is in some doubt; see the notes after the results.", "structure": {"cell": {"a": 5.91, "c": 9.6}, "sites": [["Rb", "2a", 0, 0, 0], ["Rb", "2b", "1/3", "2/3", 0.2257], ["Mn", "2b", "1/3", "2/3", 0.8437], ["F", "6c", 0.1857, 0.8143, 0.7387], ["F", "6c", 0.477, 0.523, 0.9543]], "relaxed_in": "r²SCAN+U (U = 1.7 eV on Mn)", "starting_structure": "a measured one from the Crystallography Open Database"}, "values": {"sites": {"Rb1": {"Vzz_1e21_V_per_m2": 1.67, "asymmetry": 0.0, "isotope": "87Rb", "quadrupole_coupling_size_MHz": 5.39, "highest_NQR_line_MHz": 2.69}, "Rb2": {"Vzz_1e21_V_per_m2": -0.31, "asymmetry": 0.0, "isotope": "87Rb", "quadrupole_coupling_size_MHz": 0.987, "highest_NQR_line_MHz": 0.494}, "Mn": {"Vzz_1e21_V_per_m2": 0.178, "asymmetry": 0.0, "Vzz_axis": "along c", "isotope": "55Mn", "quadrupole_coupling_size_MHz": 1.42, "highest_NQR_line_MHz": 0.427}, "F1": {"Vzz_1e21_V_per_m2": 13.2, "asymmetry": 0.07}, "F2": {"Vzz_1e21_V_per_m2": 13.0, "asymmetry": 0.0}}}, "ground_state": {"method": "r²SCAN+U", "program": "dft", "energy_above_hull_meV_per_atom": 0, "magnetic_order": "ferromagnetic", "kind_of_order_is_decided_in_this_method": false}, "notes_on_the_results": {"notes": ["By Löwdin's projections, Mn's d orbitals hold 4.77 electrons, and dxy + dx²−y² − (dxz + dyz)/2 − dz² is 0.00, with z along the axis of Vzz. These counts move charge from anions to cations, so they compare only between sites with like neighbours, and to about 0.03 electron. A positive imbalance makes Vzz more positive, but uneven p orbitals, which aren't counted, often outweigh it.", "The remaining notes are on the crystal's structure and ground state.", "The magnetic order is undecided, since the lowest states are too close to rank with confidence."]}, "run_times": {"this_property": ["r²SCAN+U single point with electric field gradients (18 atoms, 192 k-points, spin-polarised): 25 s on 16 vCPUs (AMD EPYC).", "r²SCAN+U single point (18 atoms, 192 k-points, spin-polarised): 34 s on 16 vCPUs (AMD EPYC).", "Together these used 16 vCPU-minutes."]}}